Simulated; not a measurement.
{"formula": "BaPuO3", "space_group": "Pnma", "property": "magnetic ground state among collinear orders", "method": {"name": "r²SCAN+U (U = 1 eV on Pu)", "program": "dft", "known_error": "Our tests don't give its error for the magnetic order of a compound of Np or Pu, and it can choose the wrong order, or give one to a crystal that really has none."}, "notes": ["The moments are spins alone, and a site's is that within a sphere whose radius is about 0.4 of its atom's shortest bond.", "A label such as O1 counts that element's sites, in the structure's order.", "The values with spin–orbit coupling rest on a further run, with no atom moved and the spins started along c. All the others leave it out.", "The moments on plutonium are the spins alone, without the orbital moment, which opposes the spin and is usually as large or larger. The real moments on plutonium, and their order, may be quite different, or they may vanish.", "With spin–orbit coupling a gap in r²SCAN+U is usually too narrow, so it needn't be nearer the real one than the gap without."], "caution": "Some of these results are doubtful; see the notes after them.", "structure": {"cell": {"a": 6.189, "b": 8.769, "c": 6.232}, "sites": [["Ba", "4c", 0.0154, 0.25, 0.4897], ["Pu", "4a", 0, 0, 0], ["O", "4c", 0.4872, 0.25, 0.5738], ["O", "8d", 0.2327, 0.5443, 0.7326]], "relaxed_in": "r²SCAN+U (U = 1 eV on Pu)", "starting_structure": "a measured one from the Crystallography Open Database"}, "values": {"magnetic_order": "ferromagnetic", "kind_of_order_is_decided_in_this_method": true, "net_moment_μB_per_formula_unit": 4.0, "magnetisation_T": 0.55, "site_moments_μB": {"Pu": 3.57, "O1": -0.03, "O2": -0.03}, "with_spin_orbit": {"sizes_of_spin_moments_μB": {"Pu": 3.4}, "net_spin_moment_μB_per_formula_unit": 3.85}, "without_it_on_the_same_k_points": {"sizes_of_spin_moments_μB": {"Pu": 3.57}, "net_spin_moment_μB_per_formula_unit": 4.0}, "list_of_orders": [{"order": "parallel spins", "energy_meV_per_magnetic_atom": 0}, {"order": "spins opposed in 1/3 of the Pu–Pu pairs at 4.39 Å, all at 6.19 Å and all at 6.23 Å", "energy_meV_per_magnetic_atom": 0.7}, {"order": "spins opposed in 1/3 of the Pu–Pu pairs at 4.39 Å, all at 6.19 Å and none at 6.23 Å", "energy_meV_per_magnetic_atom": 1.5}, {"order": "spins opposed in 1/3 of the Pu–Pu pairs at 4.39 Å, none at 6.19 Å and all at 6.23 Å", "energy_meV_per_magnetic_atom": 1.8}, {"order": "spins opposed in all of the Pu–Pu pairs at 4.39 Å, none at 6.19 Å and none at 6.23 Å", "energy_meV_per_magnetic_atom": 11.4}]}, "ground_state": {"method": "r²SCAN+U", "program": "dft", "energy_above_hull_meV_per_atom": 0}, "notes_on_the_results": {"notes": ["By their coarse meshes of k-points, the list's energies can be several meV off.", "The pairs that O bridges at over 140° are Pu–O–Pu at 4.39 Å (156 to 158°).", "This is the lowest state found from 17 collinear starts. The list's distances and energies, per Pu, are from rougher runs with fewer k-points, on the structure relaxed from parallel spins. With the full k-points, and relaxed only where that promised a gain, the best other state lies 0.9 meV per Pu higher. The list leaves out further states, from +2.5 up.", "The electrons with a U may settle in several states, and this is the lowest that a search found in this cell."]}}